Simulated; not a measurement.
{"material": "amorphous Sn₃₁In₃₀Ga₂₂W₁₇ oxide", "nominal_atomic_percent": {"Ga": 7.56, "In": 10.31, "O": 65.64, "Sn": 10.65, "W": 5.84}, "how_its_cells_were_made": "The learned potential PET-MAD-S 1.6 cooled 6 melts of about 102 atoms (starting temperature 3600 to 4100 K) at 79 to 89 K/ps, with its pressure corrected to DFT's, to 45% of their starting temperature, and then to 300 K in a few ps. VASP, in r²SCAN+rVV10 without spin, then relaxed each glass's atoms and volume at 0 K. Springs kept the hot anions from pairing. So fast a quench leaves more disorder than a real glass has, and the composition may really crystallise or unmix.", "cell": "Number 2 of 6. One cell's values scatter about the glass's.", "atoms_in_the_cell": {"Ga": 7, "In": 11, "O": 67, "Sn": 11, "W": 6}, "structure": {"method": "A learned potential's quench, last relaxed in r²SCAN+rVV10 by our DFT code.", "cubic_cell_side_angstrom": 11.029, "positions_angstrom": {"Ga": [[1.83, 6.79, 4.94], [7.35, 3.74, 3.51], [3.86, 11.03, 3.96], [6.89, 3.42, 9.82], [10.3, 6.68, 3.03], [0.34, 1.1, 4.46], [10.07, 3.16, 3.3]], "In": [[7.54, 6.64, 5.28], [10.0, 4.24, 6.12], [1.6, 8.8, 2.57], [4.03, 7.79, 7.41], [9.74, 4.83, 0.62], [10.03, 8.94, 5.54], [6.59, 10.38, 0.12], [4.86, 8.35, 4.22], [4.54, 5.31, 4.99], [3.61, 9.47, 0.55], [3.57, 3.48, 10.17]], "O": [[6.41, 5.77, 0.86], [3.27, 5.14, 0.64], [10.45, 8.53, 7.62], [0.56, 5.7, 5.82], [1.17, 6.55, 3.14], [9.46, 2.22, 6.65], [9.35, 7.07, 10.39], [10.6, 8.4, 2.15], [2.13, 2.8, 1.81], [0.15, 2.87, 4.81], [8.4, 4.52, 10.0], [7.14, 1.82, 10.74], [5.47, 4.55, 9.61], [3.49, 6.82, 4.03], [2.49, 7.78, 0.88], [5.61, 8.33, 0.41], [1.95, 0.22, 4.16], [1.77, 10.56, 1.28], [10.6, 4.79, 8.16], [10.57, 2.68, 0.33], [2.14, 3.35, 6.75], [0.68, 10.79, 8.45], [2.98, 6.17, 6.5], [2.16, 8.77, 7.24], [2.87, 0.58, 7.19], [5.71, 2.92, 3.22], [9.29, 1.3, 9.28], [0.67, 5.59, 0.43], [7.91, 9.74, 9.58], [8.89, 4.22, 4.37], [7.79, 1.77, 4.37], [6.77, 7.96, 3.59], [1.15, 8.58, 4.77], [5.49, 7.16, 5.99], [0.39, 8.84, 10.4], [6.45, 5.25, 4.14], [10.03, 11.0, 0.5], [11.01, 10.83, 5.77], [3.93, 1.67, 5.09], [4.82, 3.8, 6.45], [3.37, 4.22, 3.38], [7.02, 7.27, 8.82], [8.83, 6.24, 1.98], [10.85, 4.61, 2.53], [8.75, 10.14, 4.24], [3.73, 9.43, 2.76], [8.39, 5.57, 6.92], [4.79, 2.92, 0.73], [7.98, 9.04, 1.15], [4.02, 0.98, 2.41], [3.99, 7.04, 9.38], [8.5, 3.2, 2.0], [7.67, 10.87, 7.28], [7.1, 2.65, 8.1], [8.0, 8.45, 6.56], [3.87, 9.76, 5.42], [2.24, 1.69, 10.37], [7.51, 0.45, 1.85], [5.45, 9.36, 8.0], [4.72, 11.0, 10.61], [2.75, 9.55, 9.55], [5.87, 10.67, 4.08], [2.34, 4.73, 9.21], [1.29, 7.03, 8.8], [9.49, 7.19, 4.61], [4.22, 2.12, 8.52], [10.65, 1.39, 2.73]], "Sn": [[8.89, 1.63, 0.61], [9.03, 6.02, 8.73], [0.93, 1.28, 0.96], [2.21, 6.43, 10.47], [3.21, 0.41, 9.2], [1.96, 10.23, 5.91], [1.79, 4.88, 2.06], [7.14, 7.33, 1.78], [5.65, 6.49, 10.25], [1.45, 5.34, 7.58], [9.79, 8.94, 0.42]], "W": [[0.83, 9.07, 8.66], [4.15, 2.75, 2.36], [7.19, 9.06, 8.06], [8.39, 1.46, 7.82], [7.5, 0.2, 3.66], [3.66, 2.46, 6.69]]}}, "density": {"method": "The volume that VASP's r²SCAN+rVV10 gave after the learned potential's quench.", "known_error": "It was 4% from the measured density (root mean square) in 45 oxide glasses and dense films.", "g_per_cm3": 6.48}, "thermal_conductivity": {"method": "Calculated by the harmonic theory of Allen and Feldman, in r²SCAN+rVV10 without spin, by our plane-wave PAW DFT code. That relaxed the cell's atoms again at its volume, to 0.003 eV/Å, and found its force constants by perturbation theory, at 500 eV and Γ. They were interpolated to 4×4×4 wavevectors, with the long-ranged forces of the Born charges. A mode's diffusivity sums its couplings to the others by the heat flux, and we gave that sum's delta function a Gaussian's standard deviation of 1 meV, which is four spacings of the lower half of the modes. The modes have Bose–Einstein statistics, and the structure is frozen at every temperature. Anharmonicity, the long free paths of sound waves, any electrons' heat and a film's interfaces are left out.", "known_error": "It usually reads low, and it failed its check on films. For about 55 bulk oxide glasses at room temperature, it gave a median 0.8 of the measured value, and 0.65 to 1.1 for eight in ten. About a quarter of those were measured as diffusivities, which we multiplied by our own heat capacities. For 19 oxide and nitride films the median was 0.8 too, but that range was 0.5 to 1.6, and it predicted the changes between one laboratory's films no better than assuming none. In–Zn and In–Ga–Zn oxides read 0.45 to 0.75, and no oxide of Hf or Zr could be checked. Other temperatures are nearly unchecked, and the cold values can be much lower still, as Si₃N₄'s was at 100 K.", "at_300_k_w_per_m_k": 0.672, "along_x_y_and_z_at_300_k_w_per_m_k": [0.64, 0.714, 0.663], "by_temperature_w_per_m_k": {"100 K": 0.385, "150 K": 0.502, "200 K": 0.581, "250 K": 0.634, "300 K": 0.672, "400 K": 0.719, "500 K": 0.745, "600 K": 0.76}}, "dielectric_response": {"method": "Perturbation theory in r²SCAN+rVV10 by our DFT code, on a shifted 2×2×2 mesh, with the ions' part from the harmonic modes at Γ. One soft mode can dominate that part in a cell.", "known_error": "These weren't themselves checked against measurements. In 356 oxide cells both constants were a median 2% above those of a method in VASP, whose static constant erred by about 25% against measured oxides. That one was 1.6 to 1.8 times too high for five of nine films with much La or Zr, and only 0.4 to 0.6 of the four highest measured constants, those of Nb₂O₅, SrTa₂O₆, LaLuO₃ and a bismuth borate.", "electronic_dielectric_constant": 4.09, "static_dielectric_constant": 15.0, "mean_born_charges_e": {"Ga": 3.18, "In": 3.52, "O": -2.02, "Sn": 4.04, "W": 4.98}}, "run_times": ["r²SCAN+rVV10 relaxation, perturbation theory with a field and Allen–Feldman sums in our DFT code (102 atoms): 543 s on 16 vCPUs (AMD EPYC)."]}